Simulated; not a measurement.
{"property": "core-level binding energies and their shifts (XPS)", "surface": "β-Si₃N₄(0001) with 6.0 NH₂ and 6.0 NH per nm²", "species": "MoF6 (molybdenum hexafluoride), after a reaction on the surface. It is split into F5H2MoN (with NH2 from the slab, with no bond to the surface) and F (bonded to the surface's Si). Within the adsorbate 1 Mo–F bond opened. Within the slab 1 Si–N bond opened.", "structure_from": "r²SCAN+rVV10 in our DFT code relaxed it, after a search with a learned potential. That search was for the whole adsorbate and met this product on the way, so other products may lie lower, and the barrier to it wasn't calculated. In that functional it lies at -1.50 eV from the clean slab and the free adsorbate.", "series": ["Core levels of the products of the adsorption of compounds of Mo on β-Si₃N₄(0001) with 6.0 NH₂ and 6.0 NH per nm², changing the ligands", "Core levels of the products of the adsorption of the compounds MF6 on β-Si₃N₄(0001) with 6.0 NH₂ and 6.0 NH per nm², changing the central atom M", "Core levels of the products of the adsorption of MoF6 on NHx-ended nitrides, changing the nitride", "Core levels of the products of the adsorption of MoF6 on the metals, nitrides and oxides that meet in selective deposition, changing the surface", "Core levels of the products of the adsorption of MoF6 on β-Si₃N₄(0001), changing how the surface is ended"], "slab": "The slab was cut from the bulk crystal, with five atomic planes. Its lowest layers are held at the bulk's places, and their cut bonds are capped with H. Its top was annealed with the learned potential PET-MAD-S 1.6, and r²SCAN+rVV10 then chose among several forms. Here its cell has 45 Si, 69 N, 45 H, Mo and 6 F in all, on 1.50 nm², which makes 0.67 of the added species per nm². The crystal's own narrow channels run straight through the slab, to its held back.", "definition": "A binding energy is the energy that takes one electron out of that atom's core shell, with the other electrons relaxed and the nuclei held, as in the main line of an X-ray photoelectron spectrum (XPS). It counts from the clean face's vacuum level, with the substrate's own lines held where they are on the clean face, as spectra are aligned in practice. A measured spectrum counts from the sample's Fermi level, and so lies several eV lower, so it's the distances between the lines here, the substrate's included, that compare with one. A shift is this line less the other, so that a positive one is a higher binding energy. Its initial-state part is the change in the depth of the shell's Kohn–Sham level without a hole, and its final-state part is the rest, which is negative where the hole is better screened. Satellites, multiplets and vibrations are left out.", "method": "Plane-wave PAW DFT in VASP 6.6.1, in r²SCAN, HSE06 and PBEsol, all on that one structure, with a cutoff of 450 eV, real-space projectors, Gaussian smearing of 0.05 eV, the Γ point, and the Coulomb kernel cut off across the vacuum. The PAW files are Si_GW, N_GW, H, Mo_sv and F. Each energy is the difference of two self-consistent total energies, with and without the hole (ΔSCF). The hole is spherical and has no spin, and the rest of the core is frozen. The runs have no spin. The electron leaves the slab. Our own classical correction turns the thin slab, with a hole in every cell, into a thick solid with one hole. It treats the hole as a charge in a layered dielectric (after Komsa and Pasquarello, Phys. Rev. Lett. 110, 095505, 2013), whose permittivity is the slab's own answer to a field in r²SCAN. With a hole the bands' fillings are held, with few or no empty bands, so VASP's warnings of too few bands and of their order are expected. The energy is minimised until a step gains under 3 meV, or for at most 16 steps (twice, if those still gain over 30), in PBEsol from the ground state's orbitals, and then in each other functional from the last one's. That aims at the state which grows out of the ground state, though where the hole pulls an empty level down, electrons can drift into it. Charges are Bader's, from critic2, and count the hole's own. They're only a rough guide to a shift, since a hole makes its atom's basin swell, and the border between two atoms of one element moves easily. So a species' gain of Bader electrons overstates what the hole draws from the slab, most of all where its atom is bonded to the surface. A bond here is a distance within about 0.4 Å of the sum of two covalent radii.", "scale": "", "known_errors": "Our lab check was on OH, water and small molecules on oxides, half of them on TiO₂. r²SCAN missed 14 measured shifts between two lines of one element in one sample by 0.30 eV on average, or 11% of their mean size (HSE06 by 0.31 eV and PBEsol by 0.29 eV), and by 1.1 at most, and had the right sign in 14 of the 14 of 0.2 eV or more. It missed 4 distances between lines of unlike elements by 0.34 eV on average, or 0.16% (HSE06 by 0.26 eV and PBEsol by 0.53 eV), and by 0.5 at most. That met our own marks. It had no case like this one, with such a species on this sort of substrate, so these values' errors may be larger. A transition metal's own line in a compound is less sure: r²SCAN missed 6 measured shifts of Ti, Cr, Fe and Co between gases by 0.45 eV on average, or 18% (HSE06 by 0.30 eV). The scale of Mo is set in a metallic crystal, and carries over to other materials less well. On such scales r²SCAN's binding energies of gases were off from measurements by -0.1 to +0.1 eV for Sn, -1.2 to -0.3 eV for Ti, -1.1 to -0.3 eV for Cr, +0.3 to +0.4 eV for Fe and +0.2 to +0.9 eV for Co (at most 0.3%), and no other element was tested. A distance between such a line and another element's has that error too, and shifts between like compounds should be surer. On the molecules by which we chose the PAW files, r²SCAN's shifts differed on average from those of all-electron PySCF, whose whole core relaxes, by 0.17 eV for Mo (3%; 4 molecules; 0.04 eV in the final-state part alone), 0.03 eV for F (3%; 8 molecules; 0.01 eV in the final-state part alone), 0.18 eV for Si (7%; 6 molecules; 0.11 eV in the final-state part alone) and 0.04 eV for N (1%; 8 molecules; 0.02 eV in the final-state part alone). In tests on a few insulators and semiconductors, a line moved by 0.03 eV on average and 0.16 at most with the holes twice as far apart, at the same coverage (21 holes, in PBEsol); by 0.03 eV on average and 0.10 at most with a thicker slab (9 holes, in PBEsol); by 0.01 eV on average and 0.08 at most with a finer k-mesh (15 holes, in PBEsol); by 0.03 eV on average and 0.13 at most with a cutoff of 600 eV and exact projectors (9 holes, in r²SCAN). Between our thin slabs of one compound, the distance of the substrate's own lines from each other varies by up to about 0.4 eV (0.7 in SrTiO₃). No shift of a surface species from a free molecule was checked against measurements, and such a one also has the error of the face's vacuum level. The lines are for this coverage, and include the field of the species in the other cells. In three PBEsol tests outside metals, a quarter of the coverage moved a line by 0.14 to 0.37 eV, or 14 to 27% of the species' change to the vacuum level. A line also depends on its structure: bonds 0.02 Å shorter moved one molecule's Hf 4f by 0.22 eV.", "substrate": {"about": "Its own lines are of a hole on one atom near the clean slab's middle, which is only 4 Å under its outermost atoms, moved by their initial-state shifts to the mean of that element's atoms there.", "binding_energy_eV": {"Si 2p3/2": {"r²SCAN": 104.67, "HSE06": 104.68, "PBEsol": 104.55}, "N 1s": {"r²SCAN": 400.42, "HSE06": 400.44, "PBEsol": 400.55}}, "standard_deviation_of_those_atoms'_levels_in_r²SCAN_eV": {"Si": 0.05, "N": 0.1}, "electronic_permittivity_in_the_slab's_middle_in_r²SCAN": 4.1, "change_of_the_vacuum_level_from_the_clean_face's_in_r²SCAN_eV": 1.42}, "lines": [{"line": "Mo 3d5/2", "atom": "Mo1", "which_is": "Mo in F5Mo, bonded to 5 F, and to N of the surface", "atoms_like_it_with_itself": 1, "bond_lengths_ang": {"F": [1.86, 1.86, 1.86, 1.87, 1.87], "surface N": [1.87]}, "height_over_the_clean_face's_outermost_heavy_atom_ang": 2.6, "binding_energy_eV": {"r²SCAN": null, "HSE06": null, "PBEsol": null}}, {"line": "F 1s", "atom": "F2", "which_is": "F, bonded to Si of the surface", "atoms_like_it_with_itself": 1, "bond_lengths_ang": {"surface Si": [1.6]}, "hydrogen_bonds": ["accepted from N, 2.07 Å from the H"], "height_over_the_clean_face's_outermost_heavy_atom_ang": -0.2, "binding_energy_eV": {"r²SCAN": 689.73, "HSE06": 689.64, "PBEsol": 689.66}, "shifts": [{"from": "free MoF6's F bonded to Mo", "eV": {"r²SCAN": -3.41, "HSE06": -3.57, "PBEsol": -3.44}, "initial-state_part_in_r²SCAN_eV": -3.09, "final-state_part_in_r²SCAN_eV": -0.32}], "in_r²SCAN": {"bader_charge_without_and_with_the_hole_e": [-0.86, -0.05], "species'_gain_of_bader_electrons_with_the_hole": 0.12, "correction_for_the_hole's_images_already_included_eV": 2.06}}, {"line": "F 1s", "atom": "F3", "which_is": "F in F5Mo, bonded to Mo", "atoms_like_it_with_itself": 1, "bond_lengths_ang": {"Mo": [1.87]}, "height_over_the_clean_face's_outermost_heavy_atom_ang": 4.0, "rerun": "So r²SCAN and HSE06 were run again from r²SCAN's own ground state, which stops sooner, with less of that transfer, and those are the values here. Where a transfer is real, the first value may be the better one. PBEsol's correction for the images takes the new dipole too. At first r²SCAN gave 687.99 eV.", "doubt": "Its energy was slow to settle, probably as electrons drifted into a level that the hole pulls down. So every functional's value may include some or all of that transfer, and a measured line may be split, or lie higher. The hole draws much of an electron from the slab, although it lies over 4 Å above the surface. That state may be weak in a spectrum, whose main line would then lie higher.", "binding_energy_eV": {"r²SCAN": 688.42, "HSE06": 688.49, "PBEsol": 688.35}, "shifts": [{"from": "free MoF6's F bonded to Mo", "eV": {"r²SCAN": -4.72, "HSE06": -4.72, "PBEsol": -4.74}, "initial-state_part_in_r²SCAN_eV": -3.23, "final-state_part_in_r²SCAN_eV": -1.49}], "in_r²SCAN": {"bader_charge_without_and_with_the_hole_e": [-0.58, 0.04], "species'_gain_of_bader_electrons_with_the_hole": 0.5, "correction_for_the_hole's_images_already_included_eV": 2.45}}, {"line": "F 1s", "atom": "F4", "which_is": "F in F5Mo, bonded to Mo", "atoms_like_it_with_itself": 4, "bond_lengths_ang": {"Mo": [1.87]}, "height_over_the_clean_face's_outermost_heavy_atom_ang": 2.1, "rerun": "So r²SCAN and HSE06 were run again from r²SCAN's own ground state, which stops sooner, with less of that transfer, and those are the values here. Where a transfer is real, the first value may be the better one. PBEsol's correction for the images takes the new dipole too. At first r²SCAN gave 688.60 eV.", "doubt": "Its energy was slow to settle, probably as electrons drifted into a level that the hole pulls down. So every functional's value may include some or all of that transfer, and a measured line may be split, or lie higher. ", "binding_energy_eV": {"r²SCAN": 688.98, "HSE06": 689.05, "PBEsol": 688.91}, "shifts": [{"from": "free MoF6's F bonded to Mo", "eV": {"r²SCAN": -4.16, "HSE06": -4.16, "PBEsol": -4.19}, "initial-state_part_in_r²SCAN_eV": -2.81, "final-state_part_in_r²SCAN_eV": -1.35}], "in_r²SCAN": {"bader_charge_without_and_with_the_hole_e": [-0.6, 0.04], "species'_gain_of_bader_electrons_with_the_hole": 0.32, "range_of_the_like_atoms'_initial-state_shifts_from_this_one_eV": [-0.07, 0.31], "correction_for_the_hole's_images_already_included_eV": 2.32}}, {"line": "Si 2p3/2", "atom": "Si5", "which_is": "surface Si bonded to 3 N, and to F of the species", "atoms_like_it_with_itself": 1, "bond_lengths_ang": {"N": [1.69, 1.71, 1.71], "species F": [1.6]}, "height_over_the_clean_face's_outermost_heavy_atom_ang": -1.5, "binding_energy_eV": {"r²SCAN": 105.3, "HSE06": 105.32, "PBEsol": 105.13}, "shifts": [{"from": "the substrate's own line", "eV": {"r²SCAN": 0.63, "HSE06": 0.64, "PBEsol": 0.58}, "initial-state_part_in_r²SCAN_eV": 0.27, "final-state_part_in_r²SCAN_eV": 0.36}], "in_r²SCAN": {"bader_charge_without_and_with_the_hole_e": [3.13, 3.21], "correction_for_the_hole's_images_already_included_eV": 1.97}}, {"line": "N 1s", "atom": "N6", "which_is": "surface N bonded to 2 H, and to Mo of the species", "atoms_like_it_with_itself": 1, "bond_lengths_ang": {"H": [1.03, 1.07], "species Mo": [1.87]}, "hydrogen_bonds": ["donated to N, 1.69 Å from the H", "donated to N, 1.97 Å from the H"], "height_over_the_clean_face's_outermost_heavy_atom_ang": 1.0, "rerun": "So r²SCAN and HSE06 were run again from r²SCAN's own ground state, which stops sooner, with less of that transfer, and those are the values here. Where a transfer is real, the first value may be the better one. PBEsol's correction for the images takes the new dipole too. At first r²SCAN gave 401.58 eV.", "doubt": "Its energy was slow to settle, probably as electrons drifted into a level that the hole pulls down. So every functional's value may include some or all of that transfer, and a measured line may be split, or lie higher. ", "binding_energy_eV": {"r²SCAN": 402.08, "HSE06": 402.23, "PBEsol": 402.0}, "shifts": [{"from": "the substrate's own line", "eV": {"r²SCAN": 1.66, "HSE06": 1.8, "PBEsol": 1.45}, "initial-state_part_in_r²SCAN_eV": 1.83, "final-state_part_in_r²SCAN_eV": -0.17}], "in_r²SCAN": {"bader_charge_without_and_with_the_hole_e": [-1.25, -1.23], "correction_for_the_hole's_images_already_included_eV": 2.27}}], "agreement_of_the_functionals": {"shifts_whose_sign_they_agree_on": 5, "shifts_whose_sign_they_disagree_on": 0, "their_mean_span": "0.12 eV, or 4% of the shifts' mean size"}, "clean_face's_top_atoms'_binding_energies_in_r²SCAN_eV": ["N bonded to 2 H and Si, 0.0 Å deep: 402.16", "Si bonded to 4 N, 1.4 Å deep: 104.83", "N bonded to H and 2 Si, 1.5 Å deep: 400.95", "N bonded to 3 Si, 1.2 Å deep: 400.59", "Si bonded to 4 N, 2.9 Å deep: 104.71", "N bonded to 3 Si, 2.9 Å deep: 400.64"], "structure": {"about": "In Å, with z along the outward normal. The atoms with lines are numbered, and the rest of the species and the slab's nearest atoms follow.", "cell_ang": [[13.158, 0.0, 0.0], [-6.579, 11.395, 0.0], [0.0, 0.0, 23.0]], "atoms": ["Mo1 0.00 0.00 0.00", "F2 0.40 -2.00 -2.77", "F3 0.28 -1.12 1.47", "F4 1.70 -0.63 -0.47", "Si5 -0.12 -2.83 -4.04", "N6 0.24 0.91 -1.62", "F -1.08 -1.38 -0.63", "F -1.63 0.88 0.18", "F 0.64 1.34 1.12", "H 1.12 1.06 -2.14", "H -0.60 1.46 -2.00", "N 0.58 -4.37 -4.05", "N 0.39 -2.02 -5.47", "N -1.80 -3.04 -3.84", "H 1.94 -0.68 -3.19", "H 0.14 -5.00 -3.37", "H -1.13 -0.26 -3.30", "H 0.39 2.64 -3.29", "H -3.30 -1.92 -1.70", "H -2.28 2.69 -1.70", "N 2.43 -0.70 -4.07", "N -2.06 2.12 -2.52", "H -2.56 1.24 -2.44", "Si -0.09 -2.84 -6.91", "N 2.75 2.10 -2.54", "Si -2.46 -4.63 -3.97", "Si -2.86 -1.67 -3.96", "Si 1.42 -0.64 -5.44", "H 2.32 2.99 -2.31", "Si 1.08 -5.25 -5.44", "N -1.82 -0.31 -4.05", "H 3.26 1.76 -1.73", "H 4.58 -1.11 -1.71"]}, "run_times": ["the ground state of a slab in VASP, in PBEsol and then r²SCAN and then HSE06, with its answer to a field (166 atoms): 1,624 s on 16 vCPUs (AMD EPYC).", "a core hole of a slab in VASP, in PBEsol and then r²SCAN and then HSE06, 6 runs (166 atoms): 776 to 2,205 s each on 16 vCPUs (AMD EPYC, Intel Xeon).", "a core hole of a slab in VASP, in r²SCAN and then HSE06, 4 runs (166 atoms): 1,256 to 2,775 s each on 16 vCPUs (AMD EPYC, Intel Xeon)."]}